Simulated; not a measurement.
{"formula": "AuNb(PO4)2", "space_group": "C2/m", "property": "spin–orbit splittings at the band edges", "method": {"name": "r²SCAN with spin–orbit coupling", "program": "dft", "known_error": "In our tests on 11 semiconductors with no atom heavier than tellurium, r²SCAN's split-off energies were typically 5% under the measured ones (in Carrier and Wei, arXiv:cond-mat/0403409), while its gaps are usually too narrow, and its spin splittings have had only one test against measurement (Sakano et al., arXiv:1205.3005)."}, "notes": ["The bands, and so the gap, were made self-consistent with spin–orbit coupling, with no atom moved.", "The crystal has an inversion, which with time reversal keeps every level twofold, so no band's spins are split.", "Coordinates of k are in the reciprocal axes of the conventional cell.", "The remaining notes are on the crystal's structure and ground state.", "In our tests on compounds of Rh, Ir, Pd, Pt or Au with oxygen or a halogen, the gap in r²SCAN was typically 30 to 50% narrower than HSE06's, which may itself be too wide.", "With spin–orbit coupling a gap in r²SCAN is usually too narrow, so it needn't be nearer the real one than the gap without."], "structure": {"cell": {"a": 8.915, "b": 5.263, "c": 8.488, "beta": 103.99}, "sites": [["Au", "2a", 0, 0, 0], ["Nb", "2c", 0, 0, 0.5], ["P", "4i", 0.2963, 0, 0.2965], ["O", "4i", 0.1764, 0, 0.4017], ["O", "4i", 0.2245, 0, 0.118], ["O", "8j", 0.0998, 0.2649, 0.6534]], "relaxed_in": "r²SCAN", "starting_structure": "a calculated one from the Alexandria database"}, "values": {"r²SCAN_gap_without_the_coupling_eV": 1.71, "r²SCAN_gap_with_the_coupling_eV": 1.39, "valence_top_at": "zone-boundary point k = (0.5, 0.5, −0.5)", "conduction_bottom_at": "Γ", "valence_spin_splitting_meV": 0, "valence_spin_splitting_coefficient_α_eV_Å": 0, "conduction_spin_splitting_meV": 0, "conduction_spin_splitting_coefficient_α_eV_Å": 0}, "ground_state": {"method": "r²SCAN", "program": "dft", "energy_above_hull_meV_per_atom": 30, "magnetic_order": "none"}, "notes_on_the_results": {"notes": ["Without the coupling, neither edge is a threefold level that lies clear of the other bands, so no split-off energy is given."]}, "run_times": {"this_property": ["r²SCAN+SOC single point with band energies (12 atoms, 63 k-points, with a search for the band edges over many further k-points): 10 s on 16 vCPUs (AMD EPYC)."]}}